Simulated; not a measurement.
{"film": "amorphous In–Ga oxide (In:Ga = 2:1)", "defect": "none", "method": "Plane-wave PAW DFT in VASP 6.6.1, with the potentials In_d, Ga_d_GW, Zn, O and H, at 450 eV, in a periodic amorphous cell of about 72 metal atoms, made self-consistent at the one k-point (¼, ¼, ¼). Each run begins with a rough one in PBEsol, which in a charged cell gives a BRMIX warning, as it starts from neutral atoms. Every run is a single point at a structure that r²SCAN relaxed in our DFT code, in a cell that a learned potential had quenched. r²SCAN and LAK are meta-GGAs, and HSE06 is a screened hybrid. A shift is a core electron's binding energy, as XPS sees it, less its element's mean in the perfect cell. An initial-state shift has no hole, and is that of the depth of r²SCAN's 1s level, for the metals too. A shift with the hole comes from the cost in total energy of taking an electron from one atom's O 1s, In 3d, Ga 2p or Zn 2p shell and out of the cell, while the valence electrons relax, without spin, and the atoms and the other core electrons are held. That cost less the 1s level's depth is set against its mean over eight O, or two atoms of that metal, drawn at random from the perfect cell, and the difference is added to the initial-state shift. So a cell's drawn atoms of one element have the same mean shift in every method, and the methods' agreement on the metals is partly by construction. The crystals were relaxed in r²SCAN in VASP, and then run likewise. In, Ga and Zn count as bonded to O within 2.65, 2.35 and 2.5 Å, and to H within 2.45, 2.2 and 2.25, and H to O within 1.3.", "film's_making": "The film is modelled by 8 cubic, periodic and stoichiometric cells of 180 atoms, with no surface and no hydrogen of their own. A learned potential cooled each from a melt, at 10 K/ps from 1,900 to 700 K, at no pressure. r²SCAN relaxed the cells to zero pressure, though a cube keeps a shear stress of about 1 GPa, and aged them: it put a vacancy (neutral, and +2) or a proton at each O, or a hydride beside each metal atom, relaxed, undid that and relaxed again, and kept any form that was over 0.04 eV lower with no O–O or metal–metal bond. A wider search can still find lower ones. A sputtered or ALD film isn't made so, and its structure may differ.", "known_errors": "An initial-state shift can have the wrong sign beside a defect: in our first 450 or so defects, r²SCAN's hole added 0.4 to 1.0 eV at a hydroxyl, and took 0.3 to 1.0 eV from a metal with trapped electrons, 0.2 ± 0.1 from a hydride's metal and 0.1 ± 0.2 from an O beside a vacancy. Beside a charged defect that was alone, with no free carriers, the shifts would be roughly 0.2 eV higher for each positive charge and lower for each negative one, which can be 100% of them, and that isn't added. The few drawn atoms leave the zero of the shifts with a hole unsure by about 0.04 eV, or 8% of a shift of 0.5 eV. In five defects' cells, a cutoff of 600 eV or four k-points moved r²SCAN's shifts by at most 0.01 eV, or 2% of their mean size. Between gases, such shifts were within about 5% of those of PySCF with all electrons, though each metal had only two or three gases. No larger cell was tried, and no second code has repeated a film.", "lab_check": "Against hydroxyls' measured O 1s shifts in eight crystalline hydroxides and oxyhydroxides, r²SCAN's were 14% (0.16 eV) off on average, mostly too small, which passes our bar of 25%. LAK's and HSE06's were 12% off. In amorphous InGaZnO₄, ZnGa₂O₄ and ZnAl₂O₄, seven separations of O 1s from a metal's line, less the same in that metal's own oxide, were 92% (0.23 eV) off in r²SCAN, which misses that bar, though the sources themselves scatter by 0.1 to 0.3 eV. The shifts of metal–metal bonds in GaSe and InSe had the right sign and were 33% too small, but are too few for a test. No shift at a vacancy or a hydride was checked.", "series": "XPS shifts: perfect cells of amorphous In–Ga oxide (In:Ga = 2:1)", "cell": {"name": "cell 3", "atoms": "In48 Ga24 O108", "side_Å": 13.19, "film's_density_g/cm³": 6.44}, "atoms": [{"line": "In 3d of atom 20", "neighbours": "O at 2.10, 2.14, 2.16, 2.16, 2.18 and 2.24 Å; nearest metal Ga at 3.07 Å", "initial-state_shift_in_r²SCAN_eV": -0.4, "shift_with_the_hole_eV": {"r²SCAN": -0.36, "LAK": -0.36, "HSE06": -0.36}}, {"line": "In 3d of atom 44", "neighbours": "O at 2.06, 2.17, 2.18, 2.23, 2.25 and 2.30 Å; nearest metal In at 3.26 Å", "initial-state_shift_in_r²SCAN_eV": -0.2, "shift_with_the_hole_eV": {"r²SCAN": -0.25, "LAK": -0.24, "HSE06": -0.24}}, {"line": "Ga 2p of atom 49", "neighbours": "O at 1.90, 1.97, 2.00, 2.00, 2.03 and 2.03 Å; nearest metal In at 2.87 Å", "initial-state_shift_in_r²SCAN_eV": -0.7, "shift_with_the_hole_eV": {"r²SCAN": -0.67, "LAK": -0.67, "HSE06": -0.69}}, {"line": "Ga 2p of atom 65", "neighbours": "O at 1.82, 1.87, 1.95, 2.12 and 2.19 Å; nearest metal In at 3.06 Å", "initial-state_shift_in_r²SCAN_eV": -0.01, "shift_with_the_hole_eV": {"r²SCAN": -0.04, "LAK": -0.04, "HSE06": -0.02}}, {"line": "O 1s of atom 74", "neighbours_(and_how_many_O_each_metal_has)": "Ga at 1.94 Å (5 O), In at 2.13 Å (6 O), In at 2.23 Å (6 O), In at 2.27 Å (6 O)", "initial-state_shift_in_r²SCAN_eV": 0.28, "shift_with_the_hole_eV": {"r²SCAN": 0.29, "LAK": 0.3, "HSE06": 0.31}}, {"line": "O 1s of atom 76", "neighbours_(and_how_many_O_each_metal_has)": "Ga at 1.93 Å (5 O), In at 2.12 Å (6 O), In at 2.23 Å (6 O), In at 2.26 Å (6 O)", "initial-state_shift_in_r²SCAN_eV": -0.02, "shift_with_the_hole_eV": {"r²SCAN": 0.1, "LAK": 0.1, "HSE06": 0.11}}, {"line": "O 1s of atom 98", "neighbours_(and_how_many_O_each_metal_has)": "In at 2.16 Å (5 O), In at 2.21 Å (6 O), In at 2.22 Å (6 O), In at 2.31 Å (5 O)", "initial-state_shift_in_r²SCAN_eV": 0.11, "shift_with_the_hole_eV": {"r²SCAN": -0.08, "LAK": -0.09, "HSE06": -0.06}}, {"line": "O 1s of atom 120", "neighbours_(and_how_many_O_each_metal_has)": "In at 2.06 Å (5 O), In at 2.15 Å (6 O), In at 2.20 Å (6 O), In at 2.36 Å (6 O)", "initial-state_shift_in_r²SCAN_eV": 0.34, "shift_with_the_hole_eV": {"r²SCAN": 0.28, "LAK": 0.27, "HSE06": 0.31}}, {"line": "O 1s of atom 128", "neighbours_(and_how_many_O_each_metal_has)": "Ga at 1.90 Å (4 O), In at 2.10 Å (5 O), In at 2.21 Å (5 O)", "initial-state_shift_in_r²SCAN_eV": -0.2, "shift_with_the_hole_eV": {"r²SCAN": -0.12, "LAK": -0.09, "HSE06": -0.14}}, {"line": "O 1s of atom 160", "neighbours_(and_how_many_O_each_metal_has)": "In at 2.04 Å (5 O), In at 2.15 Å (6 O), In at 2.31 Å (6 O)", "initial-state_shift_in_r²SCAN_eV": -0.37, "shift_with_the_hole_eV": {"r²SCAN": -0.47, "LAK": -0.45, "HSE06": -0.49}}, {"line": "O 1s of atom 168", "neighbours_(and_how_many_O_each_metal_has)": "Ga at 2.00 Å (6 O), In at 2.09 Å (6 O), In at 2.14 Å (6 O), In at 2.24 Å (6 O)", "initial-state_shift_in_r²SCAN_eV": -0.48, "shift_with_the_hole_eV": {"r²SCAN": -0.36, "LAK": -0.38, "HSE06": -0.37}}, {"line": "O 1s of atom 177", "neighbours_(and_how_many_O_each_metal_has)": "In at 2.06 Å (6 O), In at 2.11 Å (5 O), In at 2.13 Å (7 O)", "initial-state_shift_in_r²SCAN_eV": -0.69, "shift_with_the_hole_eV": {"r²SCAN": -0.69, "LAK": -0.7, "HSE06": -0.71}}], "initial-state_shifts_of_all_its_atoms_in_r²SCAN_eV": {"In": {"atoms": 48, "standard_deviation": 0.27, "least": -0.56, "most": 0.63, "mean_by_neighbours,_where_three_or_more_have_them": {"the 17 with 5 O": 0.09, "the 30 with 6 O": -0.05}}, "Ga": {"atoms": 24, "standard_deviation": 0.3, "least": -0.7, "most": 0.5, "mean_by_neighbours,_where_three_or_more_have_them": {"the 12 with 4 O": 0.11, "the 10 with 5 O": -0.03}}, "O": {"atoms": 108, "standard_deviation": 0.39, "least": -0.78, "most": 1.18, "mean_by_neighbours,_where_three_or_more_have_them": {"the 3 with Ga3": 0.63, "the 31 with In2Ga": -0.16, "the 6 with In2Ga2": 0.4, "the 7 with In3": -0.42, "the 31 with In3Ga": 0.05, "the 16 with In4": 0.01, "the 11 with InGa2": 0.03}}}, "mean_binding_energy_of_O_1s_less_a_metal_line's,_less_the_same_in_its_crystalline_oxide_eV": {"In 3d, against In₂O₃": {"r²SCAN": -0.13, "LAK": -0.12, "HSE06": -0.13}, "Ga 2p, against β-Ga₂O₃": {"r²SCAN": -0.5, "LAK": -0.52, "HSE06": -0.48}}, "mean_seconds_for_one_hole_on_16_vCPUs,_with_the_last_two_starting_from_r²SCAN's_orbitals": {"the start in PBEsol": 240, "r²SCAN": 358, "LAK": 531, "HSE06": 2348}, "run_times": ["r²SCAN ground state, with core levels and field gradients, in VASP (180 atoms): 1,109 s on 16 vCPUs (AMD EPYC).", "single points with a core hole in r²SCAN, then LAK, then HSE06, in VASP, 12 runs (180 atoms): 2,398 to 4,250 s each on 16 vCPUs (AMD EPYC, Intel Xeon).", "LAK ground state, with core levels and field gradients, in VASP (180 atoms): 1,171 s on 16 vCPUs (AMD EPYC).", "HSE06 ground state, with core levels and field gradients, in VASP (180 atoms): 2,473 s on 16 vCPUs (AMD EPYC)."]}